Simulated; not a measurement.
{"property": "formation energy and charge levels of a defect in a 2D semiconductor or insulator", "host": "monolayer WSe₂ (2H) under 2% biaxial compression", "formula": "WSe2", "defect": "an adatom of Au", "symbol": "Au_ad", "series": ["Adatoms on monolayer WSe₂ under 2% biaxial compression, with what is put in changing", "Au_ad in monolayer WSe₂, with the biaxial strain changing"], "method": "Plane-wave PAW DFT in our DFT code, on a free-standing monolayer that repeats only in its plane, with no symmetry and no vibrations. r²SCAN+rVV10 made 91 rough relaxations in a cell of 48 sites at one k-point, from different sites, remade bonds, random moves and net spins, and from the lowest neutral shapes among 120 relaxations in the learned potential PET-MAD and in another. r²SCAN+rVV10 relaxed the lowest few at each charge in the main cell of 108 sites at Γ, and HSE06, which has no dispersion here, relaxed the lowest few of those, and each charge's shape at the next. r²SCAN+rVV10 also tried HSE06's lowest. rev-vdW-DF2 relaxed only r²SCAN+rVV10's lowest, or failing that HSE06's. Each of these three functionals has its own lattice, which is strained and held. Forces were brought under 0.025 eV/Å. The charges from −2 to +2 were tried. The screened hybrid is a single point on HSE06's structure. It is r²SCAN with a share of exact exchange that follows the sheet's calculated screening, from 7% at short range to 100% at long range. Spin–orbit coupling is only in the values that name it, which are single points with any moment along the normal. Each listed charge's lowest state in the main cell was tested by our DFT code's search for lower electronic states. A charged cell is corrected to a lone defect by our own form of the dielectric-slab correction (after Komsa and others, Phys. Rev. X 4, 031044), with r²SCAN+rVV10's static polarisabilities and the far atoms' potentials.", "lab_check_and_known_error": "This kind missed its lab check for levels, sites and ionisation energies, and passed it for the type of doping. The levels were measured by tunnelling in Mo and W dichalcogenides on substrates, while these sheets are free, and are themselves uncertain by 0.1 to 0.35 eV. With spin–orbit shifts added, HSE06's one-electron levels missed 21 measured depths by 0.30 eV on average (14% of the gap, against a mark of 10%), mostly by being shallower, and ordered 87% of clearly different pairs rightly. Its charge transition levels missed 12 by 0.29 eV (15%), the screened hybrid's by 0.27 (14%), and both ordered only 55% rightly. HSE06 had the measured type of doping in 24 of 26 cases, and the site, shape or spin in 10 of 14, some of them measured on thicker crystals, and two hosts' ionisation energies missed by 3% on average. Before doubtful measurements were set aside those were 25 of 29, 10 of 15 and, for three hosts, 6%. No formation energy was checked against a measurement. In r²SCAN+rVV10, and mostly in Mo and W dichalcogenides, a cell about twice as large moved formation energies and levels by 0.02 eV on average (under 1% of the mean energy or gap), though a shallow carrier's can move by 0.2. In that functional VASP repeated 49 formation energies to 0.02 eV on average (0.7% of their mean size), and 99 levels to under 0.01 eV (0.3% of the gap). In 59 cases from across this kind, a search with three times the starts found an HSE06 state that was over 0.1 eV lower (4% of a typical gap) at 10 of 195 charges, by up to 0.85 eV, though at none in a Mo or W dichalcogenide.", "definitions": "A defect counts as named while its guests stay near their sites and no other atom leaves its own by most of a bond. Other defects of the same atoms, such as swaps, weren't searched in full. Charge transition levels are thermodynamic, between the lowest shapes and spins found at each charge, and include the weakly screened energy of charging a sheet in vacuum. Of the band gaps, only the screened hybrid's and G₀W₀'s have that energy too, so a level just beyond another method's edge (a negative depth) can be inside a free sheet's gap. The screened hybrid's depths can be a few tenths of an eV too large, as its gap is mostly wider than G₀W₀'s and lacks spin–orbit coupling. A substrate or a dielectric would narrow the gap, and make donors and acceptors shallower. A carrier spreads over the cell if its mean weight on the outer half of the atoms is over 60% of that on all. A charge that is only such a carrier isn't counted, and a method that doesn't hold a charge has no value for its levels. A defect that is positive at mid-gap acts as a donor, and one that is negative as an acceptor, while a neutral one may still be a deep trap. There two charges are given where a level lies within 0.1 eV, and a neutral defect's spread carrier counts as given up. The screening length is 2π times the in-plane polarisability. One-electron levels are Kohn–Sham eigenvalues above that method's valence band, aligned by the far atoms with no charge correction. They're among the ten bands on either side of the last filled one, less those that spread over the cell. Without spin or spin–orbit coupling each holds two electrons. HSE06's solid reservoirs have r²SCAN+rVV10's cells, which are scaled to its own minimum unless they hold layers, chains or molecules. In a limit that is rich in one of the host's elements, the monolayer sets the other's, and no further compound is considered. A method in which the monolayer is unstable against its elements has no such limits. Heights count from the bent sheet, and nearest atoms are in Å from the defect's middle, with z along the normal. Moments are Hirshfeld's. A small v is a vacancy.", "notes": ["Au_ad(0) ended with another shape in rev-vdW-DF2 than it started with.", "At the charge +2, r²SCAN+rVV10 didn't hold a further hole at the defect.", "At the charge -2, r²SCAN+rVV10 didn't hold a further electron at the defect.", "In HSE06 the charge +1 is stable over less than 0.15 eV, which is within the method's error."], "host_values": {"lattice_constants_Å": {"HSE06": [3.221], "r²SCAN+rVV10": [3.233], "rev-vdW-DF2": [3.238]}, "bonds_in_HSE06_Å": {"W–Se": [2.51]}, "band_gap_eV": {"HSE06": 2.15, "screened hybrid": 2.67, "r²SCAN+rVV10": 1.77, "rev-vdW-DF2": 1.55, "r²SCAN+rVV10 with spin–orbit coupling": 1.42}, "valence_band_from_the_vacuum_eV": {"HSE06": -5.4, "screened hybrid": -5.7, "r²SCAN+rVV10": -5.26, "rev-vdW-DF2": -5.24, "r²SCAN+rVV10 with spin–orbit coupling": -5.03}, "static_screening_length_in_r²SCAN+rVV10_Å": 43.5, "formation_energy_eV_per_formula_unit": {"HSE06": -1.9, "r²SCAN+rVV10": -1.58, "rev-vdW-DF2": -1.44}}, "formation_energy_when_neutral_eV": {"from fcc Au": {"HSE06": 2.51, "r²SCAN+rVV10": 2.87, "rev-vdW-DF2": 2.51}}, "energy_released_as_the_free_neutral_atom_joins_the_sheet_eV": {"HSE06": 0.4, "r²SCAN+rVV10": 0.94, "rev-vdW-DF2": 0.86}, "charge_with_the_Fermi_level_at_mid_gap": {"HSE06": "0", "screened hybrid": "0", "r²SCAN+rVV10": "0", "rev-vdW-DF2": "0"}, "charges_stable_within_the_gap": {"HSE06": [1, 0, -1], "screened hybrid": [1, 0, -1]}, "charge_transition_levels": [{"transition": "(+1/0)", "from_the_vacuum_eV": {"HSE06": -5.3, "screened hybrid": -5.38, "r²SCAN+rVV10": -5.34, "rev-vdW-DF2": -5.39, "r²SCAN+rVV10 with spin–orbit coupling": -5.3}, "above_the_valence_band_eV": {"HSE06": 0.1, "screened hybrid": 0.32, "r²SCAN+rVV10": -0.08, "rev-vdW-DF2": -0.16, "r²SCAN+rVV10 with spin–orbit coupling": -0.27}, "below_the_conduction_band_eV": {"HSE06": 2.05, "screened hybrid": 2.35, "r²SCAN+rVV10": 1.84, "rev-vdW-DF2": 1.7, "r²SCAN+rVV10 with spin–orbit coupling": 1.69}}, {"transition": "(0/-1)", "from_the_vacuum_eV": {"HSE06": -3.75, "screened hybrid": -3.84, "r²SCAN+rVV10": -3.94, "rev-vdW-DF2": -4.17, "r²SCAN+rVV10 with spin–orbit coupling": -3.93}, "above_the_valence_band_eV": {"HSE06": 1.65, "screened hybrid": 1.86, "r²SCAN+rVV10": 1.33, "rev-vdW-DF2": 1.07, "r²SCAN+rVV10 with spin–orbit coupling": 1.09}, "below_the_conduction_band_eV": {"HSE06": 0.5, "screened hybrid": 0.81, "r²SCAN+rVV10": 0.44, "rev-vdW-DF2": 0.48, "r²SCAN+rVV10 with spin–orbit coupling": 0.33}}], "agreement_of_the_methods": "HSE06, r²SCAN+rVV10 and rev-vdW-DF2 agree on the sign of the formation energy from the elements, and span 0.36 eV, or 13% of the largest. HSE06, screened hybrid, r²SCAN+rVV10 and rev-vdW-DF2 agree on its charge at mid-gap. From the vacuum, the 4 functionals' (+1/0) levels span 0.09 eV, or 4% of HSE06's gap. From the vacuum, the 4 functionals' (0/-1) levels span 0.42 eV, or 20% of HSE06's gap.", "states": [{"charge": 1, "method": "HSE06", "net_spin_μB": 0, "structure": "One Au lies 1.99 Å beyond the sheet's outer plane of atoms, in a hollow, with 3 Se at 2.72 and 2.74 (×2) Å.", "Bader_charges_e": ["Au +0.25"], "one_electron_levels_in_the_gap_eV": {"HSE06": ["0.64: empty, 47% on Au, 28% on Se, 25% on W"], "r²SCAN+rVV10 with spin–orbit coupling": ["0.16 (×2): empty"]}, "charge_correction_eV": 0.87, "nearest_atoms": ["Au 0.00 0.00 3.68", "Se 0.00 -1.85 1.68", "Se 1.61 0.94 1.69", "Se -1.61 0.94 1.68", "W 1.62 -0.92 0.01", "W -1.62 -0.92 0.01", "W 0.00 1.88 0.01"], "next_states_found": [{"higher_by_eV": {"HSE06": 0.06}, "net_spin_μB": 0, "structure": "One Au lies 2.28 Å beyond the sheet's outer plane of atoms, in line with a site of Se along the normal, with 1 Se at 2.38 Å."}]}, {"charge": 0, "method": "HSE06", "net_spin_μB": 1, "structure": "One Au lies 2.38 Å beyond the sheet's outer plane of atoms, leaning from its nearest atom, with 1 Se at 2.62 Å.", "largest_moments_μB": ["Au 0.67", "W 0.08", "Se 0.07"], "Bader_charges_e": ["Au -0.11"], "one_electron_levels_in_the_gap_eV": {"HSE06": ["0.39: up, filled, 57% on Au, 23% on Se, 19% on W", "1.46: down, empty, 48% on Au, 28% on Se, 24% on W"], "r²SCAN+rVV10 with spin–orbit coupling": ["0.08: filled", "0.82: empty"]}, "nearest_atoms": ["Au 0.00 0.00 4.08", "Se -0.93 0.53 1.68", "Se 2.29 0.53 1.69", "Se 0.68 -2.26 1.69", "Se 0.68 3.32 1.69", "Se -2.55 -2.26 1.69"], "next_states_found": [{"higher_by_eV": {"HSE06": 0.0}, "net_spin_μB": 1, "structure": "One Au lies 2.27 Å beyond the sheet's outer plane of atoms, in a hollow, with 3 Se at 2.93 Å."}]}, {"charge": -1, "method": "HSE06", "net_spin_μB": 0, "structure": "One Au lies 2.36 Å beyond the sheet's outer plane of atoms, in a hollow, with 3 Se at 2.98 Å.", "Bader_charges_e": ["Au -0.45"], "one_electron_levels_in_the_gap_eV": {"HSE06": ["1.17: filled, 52% on Au, 25% on Se, 23% on W"], "r²SCAN+rVV10 with spin–orbit coupling": ["0.71 (×2): filled"]}, "charge_correction_eV": 0.93, "nearest_atoms": ["Au 0.00 0.00 4.07", "Se 1.60 0.93 1.74", "Se -0.01 -1.85 1.74", "Se -1.62 0.93 1.74", "Se 3.22 -1.86 1.71", "Se -0.01 3.73 1.71", "Se -3.23 -1.86 1.71", "W 1.59 -0.92 0.04", "W -1.60 -0.92 0.04", "W -0.01 1.85 0.04"], "next_states_found": [{"higher_by_eV": {"HSE06": 0.1}, "net_spin_μB": 0, "structure": "One Au lies 2.45 Å beyond the sheet's outer plane of atoms, in line with a site of W along the normal, with 3 Se at 3.03 and 3.05 (×2) Å."}]}], "lowest_neutral_shapes_of_the_search": [{"method": "r²SCAN+rVV10, roughly, in the small cell", "above_the_lowest_eV": 0.0, "net_spin_μB": 1, "structure": "One Au lies 2.26 Å beyond the sheet's outer plane of atoms, leaning from its nearest atom, with 1 Se at 2.54 Å."}, {"method": "r²SCAN+rVV10, roughly, in the small cell", "above_the_lowest_eV": 0.0, "net_spin_μB": 1, "structure": "One Au lies 2.14 Å beyond the sheet's outer plane of atoms, in a hollow, with 3 Se at 2.83 (×2) and 2.87 Å."}, {"method": "r²SCAN+rVV10, roughly, in the small cell", "above_the_lowest_eV": 0.0, "net_spin_μB": 1, "structure": "One Au lies 2.17 Å beyond the sheet's outer plane of atoms, with 3 Se at 2.67 and 2.98 (×2) Å."}, {"method": "r²SCAN+rVV10, roughly, in the small cell", "above_the_lowest_eV": 0.02, "net_spin_μB": 1, "structure": "One Au lies 2.42 Å beyond the sheet's outer plane of atoms, in line with a site of Se along the normal, with 1 Se at 2.47 Å."}], "run_times": ["r²SCAN+rVV10 single point in our DFT code (48 atoms): 22 s on 4 vCPUs (AMD EPYC).", "r²SCAN+rVV10 rough relaxations of the search, up to eight in turn, in our DFT code, 19 runs (49 atoms): 40 to 12,590 s each on 4 vCPUs (AMD EPYC, Intel Xeon).", "relaxations with a learned potential, and not DFT (49 atoms): 3 s on one shared H100.", "relaxations with the learned potential PET-MAD, and not DFT (49 atoms): 100 s on 16 vCPUs (AMD EPYC).", "r²SCAN+rVV10 single point in our DFT code, 5 runs (108 to 109 atoms): 39 to 133 s each on 16 vCPUs (AMD EPYC, Intel Xeon, Intel Xeon 6975P-C).", "r²SCAN+rVV10 relaxation in our DFT code, 11 runs (109 atoms): 68 to 2,823 s each on 16 vCPUs (AMD EPYC, AMD EPYC 9755, Intel Xeon).", "HSE06 single point in our DFT code (108 atoms): 206 s on 16 vCPUs (Intel Xeon).", "HSE06 relaxation in our DFT code, 9 runs (109 atoms): 14 to 24 s each on one H100.", "HSE06 search for a lower electronic state in our DFT code, 5 runs (109 atoms): 37 to 87 s each on one H100.", "r²SCAN+rVV10 search for a lower electronic state in our DFT code, 5 runs (109 atoms): 422 to 836 s each on 16 vCPUs (AMD EPYC, Intel Xeon).", "screened hybrid single point in our DFT code (108 atoms): 26 s on one H100.", "screened hybrid single point with a search for a lower electronic state in our DFT code, 3 runs (109 atoms): 45 to 89 s each on one H100.", "rev-vdW-DF2 single point in our DFT code (108 atoms): 39 s on 16 vCPUs (Intel Xeon).", "rev-vdW-DF2 relaxation with a search for a lower electronic state in our DFT code, 3 runs (109 atoms): 120 to 310 s each on 16 vCPUs (Intel Xeon).", "r²SCAN+rVV10 spin–orbit single point in our DFT code (108 atoms): 21 s on one H100.", "r²SCAN+rVV10 spin–orbit single point with a search for a lower electronic state in our DFT code, 3 runs (109 atoms): 21 to 32 s each on one H100."]}